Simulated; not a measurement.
{"property": "capture of carriers at a defect's level", "host": "wurtzite GaN", "formula": "GaN", "space_group": "P6_3mc", "defect": "Sc on a site of Ga next to an interstitial Ga", "symbol": "Sc_Ga–Ga_i", "level": "(0/-1)", "series": ["Capture at the levels of Sc_Ga–Ga_i in wurtzite GaN", "Capture at the (0/-1) level of Sc_Ga in wurtzite GaN, alone and with a neighbouring defect", "Capture at the (0/-1) level of Ga_i in wurtzite GaN, alone and with a neighbouring defect"], "method": "Every value is calculated by DFT, and not measured, in our plane-wave PAW DFT code. Each is under its method's name: the screened hybrid HSE06; DD-r²SCAN, which is r²SCAN with a share of 1/ε∞ = 0.184 of unscreened exact exchange; the middle-range hybrid HISS; or plain r²SCAN, whose gap is too narrow. The cell has 156 sites, on r²SCAN's lattice, with one mean-value k-point and smooth cutoffs centred on 480 eV (HSE06 and HISS) and 510 eV (DD-r²SCAN and r²SCAN). Each charge's start came from a search of many sites, shapes and spins in r²SCAN and HSE06, on an earlier build. HSE06 relaxed those starts. To find two states that a downhill path joins, one charge's structure is then given the other charge and relaxed. Each method relaxed both states at those spins, and followed each along the line through the minima, with closed shells kept unpolarised. Lower electronic states were searched for at both minima's structures, and not at the other points. The points take a looser SCF tolerance than the default, which moved a test's energy by under 0.2 meV. Where the carrier leaves its orbital on the defect, the difference of the two curves is extended as a straight line. Levels have Kumagai and Oba's correction (Phys. Rev. B 89, 195205), and count from that method's own band edges. The ions beyond the cell are added, as a second vibration that a point charge displaces, to the relaxation energies, Huang–Rhys factors, light, barriers and cross-sections. Cross-sections follow Alkauskas, Yan and Van de Walle (Phys. Rev. B 90, 075202), on each method's anharmonic curves. All take HSE06's electron–phonon coupling with the bands within 26 meV of the edge, uncorrected for the cell's charge, and a point charge's Sommerfeld factor at HSE06's harmonic mean mass. That analysis is by our own code. There is no spin–orbit coupling, dispersion term, vibrational entropy or narrowing of the gap by vibrations.", "lab_check": {"result": "This kind missed most of the marks that were set before it was compared with measurements. Only its levels passed. The figures are HSE06's, mostly for Si, Ge and GaN, and no gate oxide or silicon nitride was checked.", "levels": "Passed in HSE06 and DD-r²SCAN, and missed in the other two. 55 of 57 were found, and missed by 0.13 eV on average (10% of the gap), and by up to 0.67. DD-r²SCAN's missed by 0.13, HISS's by 0.18 and r²SCAN's by 0.28. Differences within a host missed by 0.14 eV, which is 90% of their mean size, though those over 0.2 eV had the right sign in 93% of pairs. The only three in oxides (Ga₂O₃ and ZnO) were all about 0.4 eV too shallow (34 to 71% of their depth). HSE06's gaps of GaN and AlN are 8% too narrow, and the other hybrids' 5 to 16% too wide. Oxides' gaps may be further off.", "relaxation_energies": "Missed. 20 were too large by 0.17 eV on average (53% of the measured mean), as an offset and not a factor, and the other hybrids' were larger still. In GaN about 0.07 eV of that comes from how the measured ones are defined. Changes within a host were good to 28%, and those over 0.1 eV had the right sign in 96% of pairs. Ten phonon energies were 37% too low, largely as they leave out the ions beyond the cell.", "light": "Missed. All 16 energies were too low, by 0.45 eV on average (17%; DD-r²SCAN's missed by 12% and HISS's by 11%) and by up to 1.3 in ZnO, though changes over 0.2 eV within a host all had the right sign. Ten widths in GaN were within 11% on average, but their order was unreliable.", "cross_sections": "Missed badly. 30 of 44 got a value. The 16 that release under three times their relaxation energy were off by a median factor of 10, and by up to 10⁵. The other 14 were off by a median factor of about 6,000, and by up to 10¹⁰ or more, nearly all too low, as were all 7 at attractive centres.", "barriers": "Missed. The cross-sections' own had a value for only 11, which missed by 0.02 eV on average, or as much as their size. Of the 16 classical barriers on the curves, 8 were under 0.1 eV, and the rest were 0.12 to 2.3 eV. So a high barrier or a small cross-section here doesn't show that the real capture is slow."}, "known_error": "A random sample, of 69 levels of 25 defects, was repeated in HSE06 in a cell about twice as large, at one k-point. In gaps over 2 eV the levels moved by 0.3% of the gap on average, the relaxation energies by 1.5% of their mean and the barriers by 5% of theirs. In narrower gaps those were 1.3%, 7% and 27%, the last mostly in a few cases. Cross-sections typically moved under twofold, but at worst by over 10⁵ (in Ge). By the later, fuller set of those repeats, about one in nine distances between the minima, and one in seven Huang–Rhys factors, moved by 10% or more. Searching 26 crossings in all coordinates changed their barriers by about 20% of their mean, and lowered 5 by over 0.1 eV. In a small cell, VASP's HSE06 repeated 172 sums of the two relaxation energies to 0.3% of their mean in the wider gaps, and to 0.5% in the narrower. In one more it ended in another electronic state, and was 55% higher. A barrier that rests on an extended curve is rough. Searching 61 defects again, with three times the random moves, found a lower state at 7 of their 183 stable charges (4%).", "definitions": "Q is the mass-weighted distance along the straight line from the higher charge's minimum (x = 0) to the lower's (x = 1). A charge's relaxation energy is its energy at the other's structure above its own minimum. Its phonon energy is from the cell's curvature along Q about that minimum, and its Huang–Rhys factor counts the phonons in its relaxation. A barrier on the curves is the least classical energy at which the two states meet, with the carrier at its band's edge. Tunnelling or a crossing off the line can make a real activation energy far lower, and a repulsive centre's field adds to it. Marcus's is (released − λ)²/4λ, for the mean relaxation energy λ, where the two are within twofold. A capture is inverted if it releases more than the final charge's relaxation energy. Light's energies are vertical ones, between the level and that band's edge. They're given where they lie in the gap and both charges keep the carrier on the defect, and don't show that it glows. A width is at half height, for a Gaussian. It takes one vibration along the line for all those in the cell, and so is narrower than they would give wherever soft and stiff ones both take part. A cross-section is for direct capture by many phonons alone, into one final structure, and is the coefficient over √(3kT/m), with the density-of-states mass. It leaves out capture through excited or hydrogen-like states, other vibrations, Auger capture and light, so a real one can be far larger. The carrier is taken to be in its band, though many oxides trap holes by themselves. A host's atom between the sites, with an empty site beside it, has sometimes just swung aside by about 1 Å, with its bonds whole. A small v is a vacancy.", "notes_with_values_in_HSE06_unless_they_name_another_method": ["Some of these results are doubtful; see the notes after them."], "band_gap_eV": {"HSE06": 3.21, "DD-r²SCAN": 3.69, "HISS": 4.06, "r²SCAN": 2.36}, "level_above_valence_band_eV": {"HSE06": 2.79, "DD-r²SCAN": 3.04, "HISS": 3.21, "r²SCAN": 2.24}, "distance_between_the_minima_u½Å": {"HSE06": 3.8, "DD-r²SCAN": 3.72, "HISS": 3.53, "r²SCAN": 3.64}, "longest_move_of_an_atom_Å": {"HSE06": 0.37, "DD-r²SCAN": 0.37, "HISS": 0.35, "r²SCAN": 0.35}, "part_of_each_relaxation_energy_from_ions_beyond_the_cell_eV": 0.14, "states": [{"charge": 0, "net_spin_μB": 1, "structure_in_HSE06": "One N lies between the sites, with 3 Ga at 1.77 to 1.90 Å and 1 Sc at 2.11 Å. One Ga lies 0.44 Å from a 4-fold site of N, with 1 N at 1.77 Å and 4 Ga at 2.23 to 2.66 Å. One Sc lies on a 4-fold site of Ga, with 5 N at 2.11 to 2.19 Å.", "relaxation_energy_eV": {"HSE06": 0.79, "DD-r²SCAN": 0.81, "HISS": 0.84, "r²SCAN": 0.73}, "phonon_energy_meV": {"HSE06": 19, "DD-r²SCAN": 20, "HISS": 22, "r²SCAN": 19}, "Huang_Rhys_factor": {"HSE06": 35.0, "DD-r²SCAN": 35.0, "HISS": 34.0, "r²SCAN": 32.0}}, {"charge": -1, "net_spin_μB": 0, "structure_in_HSE06": "One N lies between the sites, with 4 Ga at 1.83 to 2.32 Å and 1 Sc at 2.13 Å. One Ga lies on a 4-fold site of N, with 1 N at 1.83 Å and 4 Ga at 2.22 to 2.56 Å. One Sc lies 0.37 Å from a 4-fold site of Ga, with 5 N at 2.13 to 2.27 Å.", "relaxation_energy_eV": {"HSE06": 0.79, "DD-r²SCAN": 0.79, "HISS": 0.82, "r²SCAN": 0.72}, "phonon_energy_meV": {"HSE06": 23, "DD-r²SCAN": 23, "HISS": 23, "r²SCAN": 23}, "Huang_Rhys_factor": {"HSE06": 30.0, "DD-r²SCAN": 30.0, "HISS": 30.0, "r²SCAN": 27.0}}], "electron_capture": {"reaction": "Sc_Ga–Ga_i(0) + e⁻ → Sc_Ga–Ga_i(-1)", "centre": "neutral", "energy_released_eV": {"HSE06": 0.42, "DD-r²SCAN": 0.65, "HISS": 0.85, "r²SCAN": 0.13}, "barrier_on_the_curves_eV": {"HSE06": 0.05, "DD-r²SCAN": 0.01, "HISS": 0.0}, "Marcus's_barrier_eV": {"HSE06": 0.04, "DD-r²SCAN": 0.01, "HISS": 0.0, "r²SCAN": 0.12}, "absorbed_light_that_frees_the_carrier_eV": {"HSE06": 1.21, "DD-r²SCAN": 1.46, "HISS": 1.7, "r²SCAN": 0.85}, "direct_multiphonon_cross_section_at_300_K_cm²": {"HSE06": 5.6e-16, "DD-r²SCAN": 3e-15, "HISS": 3.9e-15, "r²SCAN": 1.2e-17}, "its_range_among_the_hybrids_in_decades": 0.8, "in_HSE06": {"coupling_eV_per_u½Å": 0.016, "coupling_taken_at": "Sc_Ga–Ga_i(-1)", "Sommerfeld_factor_at_300_K": 1.0, "coefficient_at_300_K_cm³_per_s": 1.4e-08, "cross_section_cm²": {"150 K": 4e-16, "450 K": 5.9e-16}, "its_activation_energy_near_300_K_eV": 0.01}}, "hole_capture": {"reaction": "Sc_Ga–Ga_i(-1) + h⁺ → Sc_Ga–Ga_i(0)", "centre": "attractive", "energy_released_eV": {"HSE06": 2.79, "DD-r²SCAN": 3.04, "HISS": 3.21, "r²SCAN": 2.24}, "barrier_rests_on_an_extended_curve_in": "HISS", "barrier_on_the_curves_eV": {"HSE06": "not found, as too few points count", "DD-r²SCAN": "not found, as too few points count", "HISS": "over 2.5"}, "Marcus's_barrier_eV": {"HSE06": 1.27, "DD-r²SCAN": 1.57, "HISS": 1.7, "r²SCAN": 0.79}, "emitted_light_eV": {"HSE06": 2.0, "DD-r²SCAN": 2.24, "HISS": 2.36, "r²SCAN": 1.51}, "its_width_at_0_K_eV": {"HSE06": 0.37, "DD-r²SCAN": 0.38, "HISS": 0.39, "r²SCAN": 0.36}, "absorbed_light_that_frees_the_carrier_eV": {"HISS": 4.03}, "doubts_on_the_cross_section": "An attractive centre often captures much faster through its hydrogen-like states.", "direct_multiphonon_cross_section_at_300_K_cm²": {"HISS": "under 1e-24", "r²SCAN": 2.2e-22}, "in_HSE06": {"coupling_eV_per_u½Å": 0.022, "coupling_taken_at": "Sc_Ga–Ga_i(0)", "Sommerfeld_factor_at_300_K": 12.0}}, "agreement_between_methods": {"the_level_lies": {"in the gap's upper half": "HSE06, DD-r²SCAN, HISS and r²SCAN"}, "the_lower_barrier_on_the_curves_is": {"the electron's": "HISS and r²SCAN"}, "the_electron's_capture_is": {"not inverted": "HSE06, DD-r²SCAN and r²SCAN", "inverted": "HISS"}, "the_hole's_capture_is": {"inverted": "HSE06, DD-r²SCAN, HISS and r²SCAN"}, "range_of_λ_among_the_hybrids_as_percent_of_its_mean": 5}, "atoms_in_HSE06": {"orbital_that_takes_the_carrier": "By Löwdin's projections at x = 0.5 and one k-point, which can make like atoms differ, it has 28% on Ga1 (mostly p), 15% on Ga5 (mostly p), 13% on N1 (mostly p), 8% on Ga4 (mostly p) and 5% on N2 (mostly p), and 4% on the half of the atoms that is furthest from the defect.", "bonds_and_near_distances_that_change_most_Å_from_0_to_-1": ["N1–Ga6 2.824 → 2.317", "Ga2–Ga1 2.656 → 2.558", "Ga3–Ga1 2.650 → 2.551", "Ga6–N6 1.965 → 2.054", "N5–Sc1 2.187 → 2.268", "N1–Ga1 1.766 → 1.830"], "columns": "atom | place at x = 0, in Å from the defect's middle | move to x = 1, in Å | moments at x = 0 and 1, in μB | Bader charges likewise", "nearest_atoms": ["Ga1 | 0.01 -0.52 -1.54 | 0.00 0.13 0.18 | 0.23 0.00 | 0.41 0.23", "Sc1 | -0.01 -0.12 1.75 | 0.00 -0.01 -0.14 | 0.01 0.00 | 2.00 1.97", "N1 | 0.00 0.64 -0.21 | 0.00 0.37 0.03 | 0.13 0.00 | -1.68 -1.68", "Ga2 | -1.85 1.00 -0.40 | -0.05 0.04 -0.03 | 0.01 0.00 | 1.66 1.62", "Ga3 | 1.85 0.99 -0.39 | 0.06 0.04 -0.03 | 0.01 0.00 | 1.66 1.62", "N2 | 0.00 -2.21 1.39 | 0.00 -0.06 0.07 | 0.04 0.00 | -1.72 -1.75", "N3 | 1.87 0.84 1.51 | 0.02 -0.01 -0.03 | 0.00 0.00 | -1.73 -1.72", "N4 | -1.88 0.85 1.50 | -0.02 -0.01 -0.03 | 0.00 0.00 | -1.73 -1.72", "N5 | -0.02 -0.19 3.94 | 0.00 -0.01 -0.06 | 0.00 0.00 | -1.74 -1.73", "Ga4 | 0.00 -0.20 -3.75 | 0.00 0.05 0.18 | 0.09 0.00 | 1.39 1.27", "Ga5 | 0.00 -2.53 -0.47 | 0.00 0.12 0.03 | 0.17 0.00 | 1.33 1.19", "Ga6 | 0.01 3.44 -0.59 | 0.00 -0.14 0.01 | 0.01 0.00 | 1.71 1.74", "N6 | 0.02 5.29 -1.24 | 0.00 -0.05 0.01 | 0.00 0.00 | -1.69 -1.68"]}, "curves_in_HSE06": {"columns": "x | Q in u½Å | the cell's energy in eV above its own minimum, of Sc_Ga–Ga_i(0) | of Sc_Ga–Ga_i(-1). Brackets mark a point that the curve leaves out, as one charge's electrons are changing their state there or before it, and a dash one that wasn't obtained.", "points": ["-1.82 | -6.91 | 2.595 | –", "-1.38 | -5.24 | 1.423 | (2.814)", "-0.94 | -3.56 | 0.622 | (1.975)", "-0.47 | -1.79 | 0.148 | 1.244", "0.00 | 0.00 | 0.000 | 0.642", "0.25 | 0.95 | 0.040 | 0.386", "0.50 | 1.90 | 0.159 | 0.185", "0.75 | 2.85 | 0.360 | 0.050", "1.00 | 3.80 | 0.651 | 0.000", "1.42 | 5.41 | 1.400 | 0.193", "1.72 | 6.55 | 2.213 | 0.656", "2.00 | 7.59 | 3.297 | 1.468", "2.24 | 8.52 | (4.704) | 2.684"]}, "host_crystal": {"primitive_cell_Å": ["3.1839 0.0000 0.0000", "-1.5920 2.7574 0.0000", "0.0000 0.0000 5.1846"], "supercell_matrix": [[3, -1, 1], [-2, -3, 2], [1, -2, -2]], "nearest_image_Å": 12.6, "means_over_directions_in_r²SCAN": {"optical_permittivity": 5.43, "static_permittivity": 9.95, "mean_longitudinal_optical_phonon_meV": 91}, "masses_of_one_band_and_valley_in_HSE06": {"electron": {"density_of_states": 0.2, "harmonic_mean": 0.2}, "hole": {"density_of_states": 1.4, "harmonic_mean": 0.51}}}, "notes_on_the_results": {"notes_with_values_in_HSE06_unless_they_name_another_method": ["Sc_Ga–Ga_i(0) is never the lowest charge (a negative U), by at least 0.19 eV: +1 and -1 are equal at 2.98 eV from the valence band's edge."]}, "run_times": ["HSE06 relaxation and search for lower electronic states in our DFT code, 3 runs (157 atoms): 20 to 27 s each on one H100.", "HSE06 in our DFT code: both charges' relaxations, the points of both curves, and the searches for lower electronic states (157 atoms): 162 s on one H100.", "HSE06 relaxation of the perfect supercell, and band edges in the primitive cell, in our DFT code (156 atoms): 19 s on one H200.", "HSE06 electron–phonon couplings with the band edges in our DFT code (157 atoms): 118 s on one H100.", "DD-r²SCAN in our DFT code: both charges' relaxations, the points of both curves, and the searches for lower electronic states (157 atoms): 209 s on one H100.", "DD-r²SCAN relaxation of the perfect supercell, and band edges in the primitive cell, in our DFT code (156 atoms): 17 s on one H200.", "HISS in our DFT code: both charges' relaxations, the points of both curves, and the searches for lower electronic states (157 atoms): 215 s on one H100.", "HISS relaxation of the perfect supercell, and band edges in the primitive cell, in our DFT code (156 atoms): 28 s on one H200.", "r²SCAN in our DFT code: both charges' relaxations, the points of both curves, and the searches for lower electronic states (157 atoms): 905 s on 32 vCPUs (AMD EPYC 9755).", "r²SCAN relaxation of the perfect supercell, and band edges in the primitive cell, in our DFT code (156 atoms): 12 s on one H200."]}